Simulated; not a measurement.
{"formula": "C6H6N4S2", "space_group": "P2_1/c", "property": "spin–orbit splittings at the band edges", "method": {"name": "r²SCAN with spin–orbit coupling", "program": "dft", "known_error": "In our tests on 11 semiconductors with no atom heavier than tellurium, r²SCAN's split-off energies were typically 5% under the measured ones (in Carrier and Wei, arXiv:cond-mat/0403409), while its gaps are usually too narrow, and its spin splittings have had only one test against measurement (Sakano et al., arXiv:1205.3005)."}, "notes": ["The bands, and so the gap, were made self-consistent with spin–orbit coupling, with no atom moved.", "The crystal has an inversion, which with time reversal keeps every level twofold, so no band's spins are split.", "Coordinates of k are in the reciprocal axes of the conventional cell.", "The remaining notes are on the crystal's structure and ground state.", "In a crystal of molecules, the gap in r²SCAN+rVV10 was typically 35 to 45% narrower than by G₀W₀ in our tests."], "structure": {"cell": {"a": 5.102, "b": 11.245, "c": 8.08, "beta": 126.35}, "sites": [["C", "4e", 0.0394, 0.0069, 0.2843], ["C", "4e", 0.0604, 0.5307, 0.0953], ["C", "4e", 0.3455, 0.6701, 0.3301], ["H", "4e", 0.2133, 0.5581, 0.808], ["H", "4e", 0.3247, 0.204, 0.6134], ["H", "4e", 0.47, 0.1922, 0.4659], ["N", "4e", 0.281, 0.6233, 0.1609], ["N", "4e", 0.4453, 0.2404, 0.5624], ["S", "4e", 0.1425, 0.6034, 0.4204]], "relaxed_in": "r²SCAN+rVV10", "starting_structure": "a measured one from the Crystallography Open Database"}, "values": {"r²SCAN_gap_without_the_coupling_eV": 2.9, "r²SCAN_gap_with_the_coupling_eV": 2.9, "valence_top_at": "near k = (0.38, 0, −0.42)", "conduction_bottom_at": "near k = (0.33, 0, −0.46)", "valence_spin_splitting_meV": 0, "valence_spin_splitting_coefficient_α_eV_Å": 0, "conduction_spin_splitting_meV": 0, "conduction_spin_splitting_coefficient_α_eV_Å": 0}, "ground_state": {"method": "r²SCAN+rVV10", "program": "dft", "energy_above_hull_meV_per_atom": 170, "magnetic_order": "none"}, "notes_on_the_results": {"notes": ["Without the coupling, neither edge is a threefold level that lies clear of the other bands, so no split-off energy is given."]}, "run_times": {"this_property": ["r²SCAN single point (36 atoms, 24 k-points): 13 s on 4 vCPUs (AMD EPYC).", "r²SCAN single point (36 atoms, 120 k-points): 10 s on 16 vCPUs (AMD EPYC).", "r²SCAN single point with band energies, 3 runs (36 atoms, 24 k-points): from 9 s (bands at 40 k-points) to 16 s (bands at 77 k-points) on 16 vCPUs (AMD EPYC), summing to 37 s.", "r²SCAN+SOC single point with band energies (36 atoms, 24 k-points, with a search for the band edges over many further k-points): 16 s on 16 vCPUs (AMD EPYC).", "Together these used 18 vCPU-minutes."]}}